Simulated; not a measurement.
{"property": "formation energy and charge levels of a defect in a 2D semiconductor or insulator", "host": "monolayer WS₂ (2H)", "formula": "WS2", "defect": "Si on a site of S beside a vacancy on a site of S across the layer", "symbol": "Si_S–v_S(across)", "series": ["Atoms on a site of S, beside a vacancy on a site of S across the layer, in monolayer WS₂, with what is put in changing", "Monolayers with Si on the site of an anion beside a vacancy on the site of an anion across the layer, with the host changing"], "method": "Plane-wave PAW DFT in our DFT code, on a free-standing monolayer that repeats only in its plane, with no symmetry and no vibrations. r²SCAN+rVV10 made 71 rough relaxations in a cell of 48 sites at one k-point, from different sites, remade bonds, random moves and net spins, and from the lowest neutral shapes among 120 relaxations in a learned potential. The search had no starts from the learned potential PET-MAD. In 3,051 other cases its starts gave a neutral form over 0.1 eV (4% of a typical gap) below the other first starts' in 1.0%, and such a form of another defect in 2.4%. That test covered only neutral states. r²SCAN+rVV10 relaxed the lowest few at each charge in the main cell of 108 sites at Γ, and HSE06, which has no dispersion here, relaxed the lowest few of those, and each charge's shape at the next. r²SCAN+rVV10 also tried HSE06's lowest. rev-vdW-DF2 relaxed only r²SCAN+rVV10's lowest, or failing that HSE06's. Each of these three functionals has its own lattice, which is held. Forces were brought under 0.025 eV/Å. The charges from −2 to +2 were tried. The screened hybrid is a single point on HSE06's structure. It is r²SCAN with a share of exact exchange that follows the sheet's calculated screening, from 7% at short range to 100% at long range. Spin–orbit coupling is only in the values that name it, which are single points with any moment along the normal. Each listed charge's lowest state in the main cell was tested by our DFT code's search for lower electronic states. A charged cell is corrected to a lone defect by our own form of the dielectric-slab correction (after Komsa and others, Phys. Rev. X 4, 031044), with r²SCAN+rVV10's static polarisabilities and the far atoms' potentials.", "lab_check_and_known_error": "This kind missed its lab check for levels, sites and ionisation energies, and passed it for the type of doping. The levels were measured by tunnelling in Mo and W dichalcogenides on substrates, while these sheets are free, and are themselves uncertain by 0.1 to 0.35 eV. With spin–orbit shifts added, HSE06's one-electron levels missed 21 measured depths by 0.30 eV on average (14% of the gap, against a mark of 10%), mostly by being shallower, and ordered 87% of clearly different pairs rightly. Its charge transition levels missed 12 by 0.29 eV (15%), the screened hybrid's by 0.27 (14%), and both ordered only 55% rightly. HSE06 had the measured type of doping in 24 of 26 cases, and the site, shape or spin in 10 of 14, some of them measured on thicker crystals, and two hosts' ionisation energies missed by 3% on average. Before doubtful measurements were set aside those were 25 of 29, 10 of 15 and, for three hosts, 6%. No formation energy was checked against a measurement. In r²SCAN+rVV10, and mostly in Mo and W dichalcogenides, a cell about twice as large moved formation energies and levels by 0.02 eV on average (under 1% of the mean energy or gap), though a shallow carrier's can move by 0.2. In that functional VASP repeated 49 formation energies to 0.02 eV on average (0.7% of their mean size), and 99 levels to under 0.01 eV (0.3% of the gap). In 59 cases from across this kind, a search with three times the starts found an HSE06 state that was over 0.1 eV lower (4% of a typical gap) at 10 of 195 charges, by up to 0.85 eV, though at none in a Mo or W dichalcogenide.", "definitions": "A defect counts as named while its guests stay near their sites and no other atom leaves its own by most of a bond. Other defects of the same atoms, such as swaps, weren't searched in full. Charge transition levels are thermodynamic, between the lowest shapes and spins found at each charge, and include the weakly screened energy of charging a sheet in vacuum. Of the band gaps, only the screened hybrid's and G₀W₀'s have that energy too, so a level just beyond another method's edge (a negative depth) can be inside a free sheet's gap. The screened hybrid's depths can be a few tenths of an eV too large, as its gap is mostly wider than G₀W₀'s and lacks spin–orbit coupling. A substrate or a dielectric would narrow the gap, and make donors and acceptors shallower. A carrier spreads over the cell if its mean weight on the outer half of the atoms is over 60% of that on all. A charge that is only such a carrier isn't counted, and a method that doesn't hold a charge has no value for its levels. A defect that is positive at mid-gap acts as a donor, and one that is negative as an acceptor, while a neutral one may still be a deep trap. There two charges are given where a level lies within 0.1 eV, and a neutral defect's spread carrier counts as given up. The screening length is 2π times the in-plane polarisability. One-electron levels are Kohn–Sham eigenvalues above that method's valence band, aligned by the far atoms with no charge correction. They're among the ten bands on either side of the last filled one, less those that spread over the cell. Without spin or spin–orbit coupling each holds two electrons. HSE06's solid reservoirs have r²SCAN+rVV10's cells, which are scaled to its own minimum unless they hold layers, chains or molecules. In a limit that is rich in one of the host's elements, the monolayer sets the other's, and no further compound is considered. A method in which the monolayer is unstable against its elements has no such limits. Heights count from the bent sheet, and nearest atoms are in Å from the defect's middle, with z along the normal. Moments are Hirshfeld's. A small v is a vacancy.", "notes": ["In HSE06 the level to the charge +2 lies well inside the valence band, and isn't listed.", "In HSE06 the level to the charge -2 lies well inside the conduction band, and isn't listed."], "host_values": {"lattice_constants_Å": {"HSE06": [3.159], "r²SCAN+rVV10": [3.17], "rev-vdW-DF2": [3.173]}, "bonds_in_HSE06_Å": {"W–S": [2.4]}, "band_gap_eV": {"HSE06": 2.36, "screened hybrid": 2.93, "r²SCAN+rVV10": 1.97, "rev-vdW-DF2": 1.86, "r²SCAN+rVV10 with spin–orbit coupling": 1.71, "G₀W₀ from r²SCAN, on HSE06's structure": 2.7}, "valence_band_from_the_vacuum_eV": {"HSE06": -6.11, "screened hybrid": -6.43, "r²SCAN+rVV10": -5.95, "rev-vdW-DF2": -5.93, "r²SCAN+rVV10 with spin–orbit coupling": -5.72}, "static_screening_length_in_r²SCAN+rVV10_Å": 37.7, "formation_energy_eV_per_formula_unit": {"HSE06": -2.74, "r²SCAN+rVV10": -2.55, "rev-vdW-DF2": -2.49}}, "formation_energy_when_neutral_eV": {"from diamond-structure Si and α-S": {"HSE06": 6.93, "r²SCAN+rVV10": 6.98, "rev-vdW-DF2": 6.65}, "on the two limits": "They are lower bounds, since a guest's own compounds with the host's elements may form first, which can raise them by several eV.", "W-rich, with Si from diamond-structure Si": {"HSE06": 4.19, "r²SCAN+rVV10": 4.43, "rev-vdW-DF2": 4.16}, "S-rich, with Si from diamond-structure Si": {"HSE06": 6.93, "r²SCAN+rVV10": 6.98, "rev-vdW-DF2": 6.65}}, "energy_to_part_it_into_its_two_neutral_defects_eV": {"HSE06": 0.27, "r²SCAN+rVV10": 0.26, "rev-vdW-DF2": 0.27}, "charge_with_the_Fermi_level_at_mid_gap": {"HSE06": "0", "screened hybrid": "0", "r²SCAN+rVV10": "0", "rev-vdW-DF2": "0"}, "charges_stable_within_the_gap": {"HSE06": [0, -1], "screened hybrid": [0, -1]}, "charge_transition_levels": [{"transition": "(+1/0)", "caution": "Some of these results are doubtful; see the notes after them.", "from_the_vacuum_eV": {"HSE06": -6.57, "screened hybrid": -6.53, "r²SCAN+rVV10": -6.52, "rev-vdW-DF2": -6.34, "r²SCAN+rVV10 with spin–orbit coupling": -6.44}, "above_the_valence_band_eV": {"HSE06": -0.45, "screened hybrid": -0.1, "r²SCAN+rVV10": -0.57, "rev-vdW-DF2": -0.41, "r²SCAN+rVV10 with spin–orbit coupling": -0.72}, "below_the_conduction_band_eV": {"HSE06": 2.81, "screened hybrid": 3.03, "r²SCAN+rVV10": 2.54, "rev-vdW-DF2": 2.27, "r²SCAN+rVV10 with spin–orbit coupling": 2.43}, "notes_on_the_results": {"caution": ["At the charge +1 the carrier is lower when spread over the cell in HSE06 and r²SCAN+rVV10, where a higher state that holds it is counted."]}}, {"transition": "(0/-1)", "from_the_vacuum_eV": {"HSE06": -4.76, "screened hybrid": -4.83, "r²SCAN+rVV10": -4.79, "rev-vdW-DF2": -4.78, "r²SCAN+rVV10 with spin–orbit coupling": -4.79}, "above_the_valence_band_eV": {"HSE06": 1.36, "screened hybrid": 1.61, "r²SCAN+rVV10": 1.17, "rev-vdW-DF2": 1.15, "r²SCAN+rVV10 with spin–orbit coupling": 0.94}, "below_the_conduction_band_eV": {"HSE06": 1.0, "screened hybrid": 1.32, "r²SCAN+rVV10": 0.81, "rev-vdW-DF2": 0.72, "r²SCAN+rVV10 with spin–orbit coupling": 0.78}}], "agreement_of_the_methods": "HSE06, r²SCAN+rVV10 and rev-vdW-DF2 agree on the sign of the formation energy from the elements, and span 0.33 eV, or 5% of the largest. HSE06, screened hybrid, r²SCAN+rVV10 and rev-vdW-DF2 agree on its charge at mid-gap. From the vacuum, the 4 functionals' (+1/0) levels span 0.23 eV, or 10% of HSE06's gap. From the vacuum, the 4 functionals' (0/-1) levels span 0.07 eV, or 3% of HSE06's gap.", "states": [{"charge": 1, "method": "HSE06", "net_spin_μB": 1, "structure": "One Si lies 0.65 Å outwards and 0.37 Å sideways from a site of S, with 3 W at 2.67, 2.75 and 2.97 Å. A site of S is empty, and around it W–W is 2.80, 2.91 and 2.96 Å, against 3.16 Å in the perfect sheet. The two sites are 3.12 Å apart, one above the other. Of the host's atoms, these have drawn together: W–W from 3.16 to 2.80 Å.", "largest_moments_μB": ["W 0.30", "Si 0.22", "W 0.13"], "Bader_charges_e": ["Si +0.35"], "one_electron_levels_in_the_gap_eV": {"HSE06": ["0.06: up, filled, 58% on W, 30% on S, 11% on Si", "0.94: up, empty, 48% on W, 30% on S, 22% on Si", "1.69: up, empty, 64% on W, 32% on S", "2.07: up, empty, 62% on W, 32% on S, 5% on Si", "0.92: down, empty, 50% on W, 30% on S, 20% on Si", "1.02: down, empty, 48% on W, 30% on S, 22% on Si", "1.81: down, empty, 64% on W, 31% on S, 5% on Si", "2.10: down, empty, 63% on W, 32% on S, 5% on Si"], "r²SCAN+rVV10 with spin–orbit coupling": ["0.31 (×2): empty", "0.39: empty", "1.10: empty", "1.20: empty", "1.51 (×2): empty"]}, "charge_correction_eV": 0.78, "nearest_atoms": ["Si 0.18 -0.06 2.21", "W -1.57 0.91 0.01", "W 1.24 0.94 -0.01", "W -0.19 -1.66 0.00", "S 2.84 0.07 1.58", "S 1.34 -2.63 1.57", "S -3.21 0.07 1.56", "S -3.21 0.08 -1.54", "S 2.87 0.07 -1.55", "S -1.72 2.70 -1.55", "S -1.70 2.72 1.56", "S 1.35 -2.61 -1.56", "S -1.71 -2.61 -1.56", "S 1.37 2.74 -1.57", "S -1.70 -2.64 1.56", "S 1.38 2.75 1.55"]}, {"charge": 0, "method": "HSE06", "net_spin_μB": 0, "structure": "One Si lies 0.16 Å inwards from a site of S, with 3 W at 2.34 Å. A site of S is empty, and around it W–W is 3.32 Å, against 3.16 Å in the perfect sheet. The two sites are 3.12 Å apart, one above the other.", "Bader_charges_e": ["Si +0.37"], "one_electron_levels_in_the_gap_eV": {"HSE06": ["1.66: empty, 43% on Si, 37% on W, 20% on S", "1.89 (×2): empty, 68% on W, 30% on S"], "r²SCAN+rVV10 with spin–orbit coupling": ["1.02 (×2): empty", "1.17 (×2): empty", "1.31 (×2): empty"]}, "nearest_atoms": ["Si 0.00 0.00 1.47", "W 0.00 -1.92 0.12", "W -1.66 0.96 0.12", "W 1.66 0.96 0.12", "S -1.55 2.71 -1.50", "S 1.57 -2.69 -1.50", "S 3.12 -0.01 -1.50", "S 1.55 2.71 -1.50", "S -3.12 -0.01 -1.50", "S -1.57 -2.69 -1.50", "S -1.63 2.77 1.64", "S -3.21 0.03 1.64", "S 3.21 0.03 1.64", "S 1.63 2.77 1.64", "S -1.58 -2.79 1.64", "S 1.58 -2.79 1.64"], "next_states_found": [{"higher_by_eV": {"HSE06": 0.6}, "net_spin_μB": 0, "structure": "One Si lies 0.52 Å outwards and 0.17 Å sideways from a site of S, with 3 W at 2.62 and 2.71 (×2) Å. A site of S is empty, and around it W–W is 2.73, 3.01 and 3.04 Å, against 3.16 Å in the perfect sheet. The two sites are 3.12 Å apart, one above the other. Of the host's atoms, these have drawn together: W–W from 3.16 to 2.73 Å."}]}, {"charge": -1, "method": "HSE06", "net_spin_μB": 1, "structure": "One Si lies 0.11 Å outwards from a site of S, with 3 W at 2.43 Å. A site of S is empty, and around it W–W is 3.12 Å, against 3.16 Å in the perfect sheet. The two sites are 3.12 Å apart, one above the other.", "largest_moments_μB": ["Si 0.58", "W 0.10", "W 0.10", "W 0.10"], "Bader_charges_e": ["Si +0.24"], "one_electron_levels_in_the_gap_eV": {"HSE06": ["0.05: up, filled, 60% on W, 38% on S", "0.20 (×2): up, filled, 59% on W, 29% on S, 12% on Si", "0.39: up, filled, 41% on W, 40% on Si, 19% on S", "2.25 (×2): up, empty, 69% on W, 30% on S", "0.10: down, filled, 64% on W, 36% on S", "0.29 (×2): down, filled, 55% on W, 28% on S, 16% on Si", "2.13: down, empty, 45% on Si, 34% on W, 21% on S", "2.30 (×2): down, empty, 69% on W, 29% on S"], "r²SCAN+rVV10 with spin–orbit coupling": ["0.06: filled", "0.18: filled", "0.24 (×2): filled", "1.51 (×2): empty", "1.55: empty", "1.69 (×2): empty"]}, "charge_correction_eV": 0.78, "nearest_atoms": ["Si 0.00 0.00 1.73", "W 1.56 0.90 0.10", "W 0.00 -1.80 0.10", "W -1.56 0.90 0.10", "S 1.56 -2.67 -1.51", "S 1.53 2.68 -1.50", "S -3.09 -0.01 -1.51", "S -1.56 -2.67 -1.51", "S -1.53 2.68 -1.51", "S 3.09 -0.01 -1.50", "S -1.60 2.72 1.62", "S -3.16 0.02 1.62", "S 3.16 0.02 1.62", "S 1.60 2.72 1.62", "S 1.56 -2.75 1.62", "S -1.56 -2.75 1.62"]}], "lowest_neutral_shapes_of_the_search": [{"method": "r²SCAN+rVV10, roughly, in the small cell", "above_the_lowest_eV": 0.0, "net_spin_μB": 0, "structure": "One Si lies 0.18 Å inwards from a site of S, with 3 W at 2.34 Å. A site of S is empty, and around it W–W is 3.33 Å, against 3.17 Å in the perfect sheet. The two sites are 3.12 Å apart, one above the other."}, {"method": "r²SCAN+rVV10, roughly, in the small cell", "above_the_lowest_eV": 0.52, "net_spin_μB": 2, "structure": "One Si lies 0.53 Å outwards from a site of S, with 3 W at 2.68 Å. A site of S is empty, and around it W–W is 2.93 Å, against 3.17 Å in the perfect sheet. The two sites are 3.12 Å apart, one above the other."}, {"method": "r²SCAN+rVV10, roughly, in the small cell", "above_the_lowest_eV": 1.72, "net_spin_μB": 0, "structure": "One Si lies 0.71 Å outwards and 1.35 Å sideways from a site of S, with 2 S at 2.21 and 2.50 Å and 2 W at 2.54 and 3.21 Å. From it, that site's other neighbours are 1 W at 3.77 Å. A site of S is empty, and around it W–W is 2.65, 2.74 and 2.94 Å, against 3.17 Å in the perfect sheet. The two sites are 3.12 Å apart, one above the other. Of the host's atoms, these have drawn together: W–W from 3.17 to 2.65 Å and W–W from 3.17 to 2.74 Å. Of the host's atoms, these have drawn apart: S–W from 2.41 to 3.28 Å."}], "run_times": ["r²SCAN+rVV10 single point in our DFT code (48 atoms): 13 s on 4 vCPUs (AMD EPYC).", "r²SCAN+rVV10 rough relaxations of the search, up to eight in turn, in our DFT code, 18 runs (47 atoms): 56 to 965 s each on 4 vCPUs (AMD EPYC 9755).", "relaxations with a learned potential, and not DFT (47 atoms): 3 s on one shared H100.", "r²SCAN+rVV10 single point in our DFT code, 7 runs (107 to 108 atoms): 21 to 113 s each on 16 vCPUs (AMD EPYC, AMD EPYC 9755, Intel Xeon 6975P-C, Intel Xeon Platinum 8488C).", "r²SCAN+rVV10 relaxation in our DFT code, 14 runs (107 atoms): 71 to 325 s each on 16 vCPUs (AMD EPYC 9755, Intel Xeon Platinum 8488C).", "HSE06 single point in our DFT code (108 atoms): 15 s on one H200.", "HSE06 relaxation in our DFT code, 16 runs (107 atoms): 11 to 43 s each on one H100.", "HSE06 search for a lower electronic state in our DFT code, 6 runs (107 atoms): 26 to 48 s each on one H100.", "r²SCAN+rVV10 search for a lower electronic state in our DFT code, 6 runs (107 atoms): 287 to 582 s each on 16 vCPUs (AMD EPYC 9755, Intel Xeon 6975P-C, Intel Xeon Platinum 8375C).", "screened hybrid single point in our DFT code (108 atoms): 20 s on one H200.", "screened hybrid single point with a search for a lower electronic state in our DFT code, 5 runs (107 atoms): 31 to 75 s each on one H100.", "rev-vdW-DF2 single point in our DFT code (108 atoms): 19 s on 16 vCPUs (AMD EPYC).", "rev-vdW-DF2 relaxation with a search for a lower electronic state in our DFT code, 5 runs (107 atoms): 71 to 198 s each on 16 vCPUs (AMD EPYC 9755, Intel Xeon 6975P-C).", "r²SCAN+rVV10 spin–orbit single point in our DFT code (108 atoms): 9 s on one H200.", "r²SCAN+rVV10 spin–orbit single point with a search for a lower electronic state in our DFT code, 5 runs (107 atoms): 16 to 32 s each on one H100."]}